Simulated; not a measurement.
{"formula": "Al2S2BrCl", "space_group": "Cm", "property": "refractive index and optical absorption", "method": {"name": "r²SCAN+rVV10 by independent particles, moved to HSE06's gap, without excitons, local fields, phonons or spin–orbit coupling", "program": "dft", "known_error": "In our tests on 54 crystals with direct gaps over 1.2 eV, it missed the refractive index measured below the gap by 3% on average, while Abbe numbers were about a quarter too high, and absorption near the edge was often only half the measured."}, "notes": ["Local fields would lower the index and the absorption most for light polarised perpendicular to its chains.", "Coordinates of k are in the reciprocal axes of the conventional cell.", "The remaining notes are on the crystal's structure and ground state.", "The gap in r²SCAN+rVV10 is typically 20 to 30% too narrow, by our tests."], "values": {"refractive_index_at_long_wavelengths": 1.93, "electronic_permittivity": 3.72, "refractive_index_at_589_nm": 1.97, "refractive_index_at_589_nm_by_polarisation": {"at 56° from c": 1.92, "along b": 1.98, "at 29° from a": 2.01}, "birefringence_at_long_wavelengths": 0.077, "birefringence_at_589_nm": 0.081, "abbe_number": 32, "onset_of_direct_absorption_at_1_per_μm_eV": 5.18, "onset_above_band_gap_eV": 0.77, "onset_of_direct_absorption_at_10_per_μm_eV": 5.93, "direct_absorption_at_589_nm_per_μm": 0, "efficiency_of_an_ideal_solar_cell_0.5_μm_thick_by_direct_absorption_percent": 0.0}, "structure": {"cell": {"a": 13.856, "b": 3.674, "c": 6.594, "beta": 117.18}, "sites": [["Al", "2a", 0, 0, 0], ["Al", "2a", 0.3475, 0, 0.0877], ["S", "2a", 0.5355, 0, 0.23], ["S", "2a", 0.8131, 0, 0.8576], ["Br", "2a", 0.0597, 0, 0.7348], ["Cl", "2a", 0.2898, 0, 0.3319]], "relaxed_in": "r²SCAN+rVV10", "starting_structure": "a calculated one from the Open Quantum Materials Database"}, "ground_state": {"method": "r²SCAN+rVV10", "program": "dft", "energy_above_hull_meV_per_atom": 20, "magnetic_order": "none"}, "notes_on_the_results": {"notes": ["Every transition is moved up by 0.61 eV, which makes the least direct gap 4.42 eV, as in HSE06. That is also its band gap, to within 0.02 eV.", "The transition across r²SCAN+rVV10's least direct gap, at a point near k = (0.59, 0, 0.04), is weak: its Kane energy 2|p|²/m is 0.01 eV, as a mean over polarisations. The first transition at that point whose mean Kane energy is 1 eV or more lies 1.88 eV higher.", "Direct absorption that is under 1 per μm, but can still matter in a thick piece, begins at the least direct gap of 4.42 eV.", "Some polarisation reaches 1 per μm at 5.07 eV, and at 5.35 eV all of them do, a spread of 0.28 eV. The first polarisation lies along b and the last at 18° from c, 90° apart.", "Up to 11 eV, the mean ε₂, smoothed by 0.1 eV, has a peak of 7.9 at 8.5 eV.", "The onsets share the error of HSE06's gap. In our tests on crystals other than halides to which it gave 4 to 6 eV, HSE06 missed 14 measured band gaps by 0.4 eV on average, nearly always too narrow, and 28 edges of absorption by as much, either way."]}, "run_times": {"this_property": ["HSE06 single point with band energies (6 atoms, 45 k-points, bands at 5 k-points): 7 s on 16 vCPUs (Intel Xeon).", "r²SCAN+rVV10 single point with independent-particle optics (6 atoms, 135 k-points, 44 bands, k·p interpolation between the k-points): 42 s on 4 vCPUs (Intel Xeon).", "r²SCAN+rVV10 single point with independent-particle optics (6 atoms, 135 k-points, 1 k-point for the optics, 15 empty bands): 15 s on 4 vCPUs (AMD EPYC).", "Together these used 5.7 vCPU-minutes."]}}